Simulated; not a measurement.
{"formula": "CuCd(SeO3)2", "space_group": "P2_1/c", "property": "formation and cohesive energy", "units": {"formation energy": "eV per atom", "cohesive energy": "eV per atom"}, "notes": ["The measured volume is a single paper's, mostly at room temperature, and other papers' can differ from it by 1 or 2%.", "These energies are for 0 K, without zero-point motion, and without spin–orbit coupling unless their method names it.", "The starting structure is a measured one from the Crystallography Open Database, with 40 atoms in the primitive cell.", "The ground states with a U are in r²SCAN+U (U = 3 eV on Cu).", "Each ground state has the lowest of a few collinear magnetic orders, which needn't be the real crystal's.", "A method without structure_from relaxed the crystal itself. Its time sums all of its runs on this crystal, with any search of magnetic orders. A method with structure_from starts from that ground state, whose runs its time leaves out, and so does one with relaxed_again_from, which then relaxes the crystal by its own method. Runs on elements and free atoms, which many crystals share, are mostly left out too. Machines differ, so like runs' times can differ severalfold. K-points are counted before symmetry."], "calculated": {"the local density approximation": [{"method": "LDA", "program": "our DFT code", "notes": ["Its PAW files were made for PBE, and in tests two programs' LDA formation energies typically differed by 0.01 eV per atom, and by 0.02 in oxides."], "values": {"formation energy": -1.058}, "volume_above_measured_percent": -6.0, "magnetic_order": "antiferromagnetic", "vCPU_hours": 4.2, "longest_run": "Our DFT code, LDA single point with band energies (80 atoms, 42 k-points, bands at 75 k-points, spin-polarised): 6.3 min on 16 vCPUs (AMD EPYC)"}], "GGAs": [{"method": "BLYP", "program": "our DFT code", "caution": "Some of these results are doubtful; see the notes after them.", "values": {"formation energy": -0.837}, "volume_above_measured_percent": 24.0, "magnetic_order": "antiferromagnetic", "vCPU_hours": 5.9, "longest_run": "Our DFT code, BLYP relaxation (80 atoms, 16 k-points, spin-polarised, 10 steps): 3.0 min on 16 vCPUs (Intel Xeon)", "notes_on_the_results": {"notes": ["Its relaxation moved far from the starting structure, so its bonding may differ from the real crystal's."]}}, {"method": "PBE", "program": "VASP 6.6.1", "values": {"formation energy": -0.83}, "volume_above_measured_percent": 14.5, "magnetic_order": "antiferromagnetic"}, {"method": "PBE", "program": "our DFT code", "values": {"formation energy": -0.833}, "volume_above_measured_percent": 14.3, "magnetic_order": "antiferromagnetic", "vCPU_hours": 4.8, "longest_run": "Our DFT code, PBE relaxation (40 atoms, 36 k-points, spin-polarised, 10 steps): 2.2 min on 16 vCPUs (AMD EPYC)"}, {"method": "PBEsol", "program": "our DFT code", "values": {"formation energy": -0.879}, "volume_above_measured_percent": 0.2, "magnetic_order": "antiferromagnetic", "vCPU_hours": 3.6, "longest_run": "Our DFT code, PBEsol single point with band energies (80 atoms, 42 k-points, bands at 75 k-points, spin-polarised): 3.4 min on 16 vCPUs (AMD EPYC)"}, {"method": "PBEsol", "program": "VASP 6.6.1", "values": {"formation energy": -0.878}, "volume_above_measured_percent": 0.2, "magnetic_order": "antiferromagnetic"}, {"method": "revPBE", "program": "our DFT code", "caution": "Some of these results are doubtful; see the notes after them.", "values": {"formation energy": -0.724}, "volume_above_measured_percent": 25.1, "magnetic_order": "antiferromagnetic", "vCPU_hours": 4.6, "longest_run": "Our DFT code, revPBE single point with band energies (40 atoms, 60 k-points, bands at 69 k-points, spin-polarised): 1.8 min on 16 vCPUs (AMD EPYC)", "notes_on_the_results": {"notes": ["Its relaxation moved far from the starting structure, so its bonding may differ from the real crystal's."]}}, {"method": "RPBE", "program": "our DFT code", "caution": "Some of these results are doubtful; see the notes after them.", "values": {"formation energy": -0.726}, "volume_above_measured_percent": 27.4, "magnetic_order": "antiferromagnetic", "vCPU_hours": 4.9, "longest_run": "Our DFT code, RPBE single point with band energies (40 atoms, 60 k-points, bands at 70 k-points, spin-polarised): 2.2 min on 16 vCPUs (AMD EPYC)", "notes_on_the_results": {"notes": ["Its relaxation moved far from the starting structure, so its bonding may differ from the real crystal's."]}}], "GGAs with dispersion forces": [{"method": "BEEF-vdW", "program": "VASP 6.6.1", "values": {"formation energy": -0.831}, "volume_above_measured_percent": 13.0, "magnetic_order": "antiferromagnetic"}, {"method": "optB86b-vdW", "program": "VASP 6.6.1", "values": {"formation energy": -0.92}, "volume_above_measured_percent": 0.7, "magnetic_order": "antiferromagnetic, undecided"}, {"method": "optB88-vdW", "program": "VASP 6.6.1", "values": {"formation energy": -0.957}, "volume_above_measured_percent": 1.9, "magnetic_order": "antiferromagnetic, undecided"}, {"method": "PBE+D3", "program": "our DFT code", "values": {"formation energy": -0.839}, "volume_above_measured_percent": 1.8, "magnetic_order": "antiferromagnetic", "vCPU_hours": 3.4, "longest_run": "Our DFT code, PBE+D3 single point with band energies (80 atoms, 36 k-points, bands at 74 k-points, spin-polarised): 3.4 min on 16 vCPUs (AMD EPYC)"}, {"method": "rev-vdW-DF2", "program": "VASP 6.6.1", "values": {"formation energy": -0.909}, "volume_above_measured_percent": 1.3, "magnetic_order": "antiferromagnetic, undecided"}, {"method": "revPBE+D3", "program": "our DFT code", "values": {"formation energy": -0.742}, "volume_above_measured_percent": 1.4, "magnetic_order": "antiferromagnetic", "vCPU_hours": 5.4, "longest_run": "Our DFT code, revPBE+D3 single point with band energies (80 atoms, 36 k-points, bands at 74 k-points, spin-polarised): 8.7 min on 16 vCPUs (Intel Xeon)"}, {"method": "rVV10", "program": "VASP 6.6.1", "values": {"formation energy": -0.934}, "volume_above_measured_percent": 3.5, "magnetic_order": "antiferromagnetic, undecided"}, {"method": "vdW-DF-cx", "program": "VASP 6.6.1", "values": {"formation energy": -0.875}, "volume_above_measured_percent": -0.6, "magnetic_order": "antiferromagnetic, undecided"}, {"method": "vdW-DF2", "program": "VASP 6.6.1", "values": {"formation energy": -0.952}, "volume_above_measured_percent": 11.1, "magnetic_order": "antiferromagnetic, undecided"}, {"method": "vdW-DF3-opt2", "program": "VASP 6.6.1", "values": {"formation energy": -0.936}, "volume_above_measured_percent": 0.2, "magnetic_order": "antiferromagnetic, undecided"}], "meta-GGAs": [{"method": "LAK", "program": "VASP 6.6.1", "values": {"formation energy": -1.063}, "volume_above_measured_percent": 4.3, "magnetic_order": "ferromagnetic, undecided"}, {"method": "MS2", "program": "VASP 6.6.1", "values": {"formation energy": -0.896}, "volume_above_measured_percent": 1.8, "magnetic_order": "antiferromagnetic, undecided"}, {"method": "revTPSS", "program": "VASP 6.6.1", "notes": ["In our tests this functional took one or more elements, which it isn't run on, to energies that seem too low by over 0.1 eV per atom. A compound could do the same."], "values": {"formation energy": -0.804}, "volume_above_measured_percent": 2.5, "magnetic_order": "antiferromagnetic"}, {"method": "r²SCAN", "program": "our DFT code", "values": {"formation energy": -0.96, "cohesive energy": 3.67}, "volume_above_measured_percent": 1.2, "magnetic_order": "antiferromagnetic", "vCPU_hours": 4.1, "longest_run": "Our DFT code, r²SCAN single point with band energies (80 atoms, 42 k-points, bands at 35 k-points, spin-polarised): 4.2 min on 16 vCPUs (Intel Xeon)"}, {"method": "r²SCAN", "program": "VASP 6.6.1", "values": {"formation energy": -0.965, "cohesive energy": 3.65}, "volume_above_measured_percent": 1.3, "magnetic_order": "antiferromagnetic, undecided"}, {"method": "r²SCAN+D3", "program": "our DFT code", "values": {"formation energy": -0.97}, "volume_above_measured_percent": -1.3, "magnetic_order": "antiferromagnetic", "vCPU_hours": 5.5, "longest_run": "Our DFT code, r²SCAN+D3 single point with band energies (80 atoms, 42 k-points, bands at 5 k-points, spin-polarised): 4.4 min on 16 vCPUs (Intel Xeon)"}, {"method": "r²SCAN+D4", "program": "our DFT code", "values": {"formation energy": -0.989}, "volume_above_measured_percent": -1.0, "magnetic_order": "antiferromagnetic", "vCPU_hours": 3.5, "longest_run": "Our DFT code, r²SCAN+D4 single point with band energies (80 atoms, 42 k-points, bands at 5 k-points, spin-polarised): 2.2 min on 16 vCPUs (Intel Xeon)"}, {"method": "r²SCAN+rVV10", "program": "our DFT code", "values": {"formation energy": -0.999, "cohesive energy": 3.79}, "volume_above_measured_percent": -1.8, "magnetic_order": "antiferromagnetic", "vCPU_hours": 3.9, "longest_run": "Our DFT code, r²SCAN+rVV10 single point with band energies (80 atoms, 42 k-points, bands at 36 k-points, spin-polarised): 2.4 min on 16 vCPUs (AMD EPYC)"}, {"method": "SCAN", "program": "VASP 6.6.1", "values": {"formation energy": -0.997}, "volume_above_measured_percent": 0.3, "magnetic_order": "antiferromagnetic, undecided"}], "functionals with a Hubbard U": [{"method": "r²SCAN+U", "program": "our DFT code", "is_fitted_to_such_measurements": true, "notes": ["The reference energies of O₂, F₂, Cl₂ and each metal with a U, and most values of U, were fitted to measured formation enthalpies, which may have included this crystal's."], "values": {"formation energy": -1.051}, "volume_above_measured_percent": 1.1, "magnetic_order": "ferromagnetic, undecided", "vCPU_hours": 5.3, "longest_run": "Our DFT code, r²SCAN+U single point (40 atoms, 84 k-points, spin-polarised): 4.5 min on 16 vCPUs (Intel Xeon)"}], "hybrid functionals": [{"method": "B3LYP", "program": "our DFT code", "values": {"formation energy": -0.912}, "volume_above_measured_percent": 15.3, "magnetic_order": "antiferromagnetic, undecided", "vCPU_hours": 21, "longest_run": "Our DFT code, B3LYP single point (80 atoms, 2 k-points, spin-polarised): 11 min on 32 vCPUs (Intel Xeon)"}, {"method": "HSE06", "program": "our DFT code", "values": {"formation energy": -0.891}, "volume_above_measured_percent": 5.8, "magnetic_order": "antiferromagnetic, undecided", "vCPU_hours": 17, "longest_run": "Our DFT code, HSE06 single point (80 atoms, 2 k-points, spin-polarised): 11 min on 32 vCPUs (AMD EPYC)"}, {"method": "HSE06+D3", "program": "our DFT code", "values": {"formation energy": -0.888}, "volume_above_measured_percent": -2.1, "magnetic_order": "antiferromagnetic, undecided", "vCPU_hours": 18, "longest_run": "Our DFT code, HSE06+D3 single point (80 atoms, 2 k-points, spin-polarised): 12 min on 32 vCPUs (AMD EPYC)"}, {"method": "HSEsol", "program": "our DFT code", "values": {"formation energy": -0.939}, "volume_above_measured_percent": -1.4, "magnetic_order": "antiferromagnetic, undecided", "vCPU_hours": 343, "longest_run": "Our DFT code, HSEsol single point with band energies (80 atoms, 4 k-points, bands at 2 k-points, spin-polarised): 8.7 h on 32 vCPUs (Intel Xeon)"}, {"method": "PBE0", "program": "our DFT code", "values": {"formation energy": -0.898}, "volume_above_measured_percent": 5.1, "magnetic_order": "antiferromagnetic, undecided", "vCPU_hours": 20, "longest_run": "Our DFT code, PBE0 single point (80 atoms, 2 k-points, spin-polarised): 13 min on 32 vCPUs (AMD EPYC)"}, {"method": "r²SCAN0", "program": "our DFT code", "values": {"formation energy": -1.002}, "volume_above_measured_percent": -0.3, "magnetic_order": "antiferromagnetic, undecided", "vCPU_hours": 21, "longest_run": "Our DFT code, r²SCAN0 single point (80 atoms, 2 k-points, spin-polarised): 12 min on 32 vCPUs (AMD EPYC)"}, {"method": "r²SCANh", "program": "our DFT code", "values": {"formation energy": -0.974}, "volume_above_measured_percent": 0.6, "magnetic_order": "antiferromagnetic, undecided", "vCPU_hours": 25, "longest_run": "Our DFT code, r²SCANh single point (80 atoms, 2 k-points, spin-polarised): 28 min on 32 vCPUs (Intel Xeon)"}]}, "without_a_value": [{"methods": ["AM05 in VASP"], "why": "It ran, and gave no value of this that we count. Its report says: Elemental O couldn't be calculated in AM05, so there is no formation energy."}, {"methods": ["r²SCAN in ABINIT"]}, {"methods": ["r²SCAN-L in VASP"], "why": "Our set-up doesn't run it."}, {"methods": ["OFR2 in VASP"], "why": "Our set-up doesn't run it."}], "notes_on_the_results": {"notes_on_several_methods": [{"methods": ["r²SCAN", "r²SCAN+D3", "r²SCAN+D4", "r²SCAN+rVV10"], "note": "r²SCAN binds monovalent Cu in oxides too weakly against divalent Cu and the metal."}]}}